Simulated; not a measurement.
{"material": "amorphous SiO₂/largely crystalline HfO₂ with an oxide layer of Ce", "family": "dipole layers between amorphous silica and largely crystalline hafnia", "design": {"dopant": "Ce", "codopant": null, "share": 50}, "added_cations_1e14_per_cm2": {"Ce": 7.26}, "method": "Learned potentials made this structure. NEP89 quenched the two films, and PET-MAD relaxed them, and then, with every mass set to 25 u, melted the middle of the stack at 5000 K, held it at 3200 K for 4.5 ps, cooled it to 1400 K in 9 ps and then to 100 K, and relaxed it. r²SCAN at 500 eV (PAW, Γ point, dipole correction) then relaxed it for up to 12 steps, towards 0.12 eV/Å. Atoms tagged 0 stayed where the potentials put them, and those tagged 2 moved as one body. The undoped stacks' and crystalline oxides' values were calculated beforehand in the DFT code, with the same PAW files. A threshold shift is the vacuum step of a blank, which is the same stack with a layer of HfO₂, less this stack's.", "check_against_measurements": "This method missed its check: for six elements, differences between mean shifts were 0.32 V off, where 0.25 was allowed and predicting no change gives 0.44. That supports a large change's direction, and not its size. The other quantities are unchecked. No measured shift was compared for Ce.", "limits": "There is no silicon channel, gate metal or fixed charge, and the layer was put at the interface by hand. The potentials have no explicit long-range electrostatics. PET-MAD's energies favour large dipoles more than r²SCAN's do, so it probably exaggerates differences between layers. The slab's free faces can set its gap. The melt's height is fixed by an assumed volume for each oxide, which the added thickness mostly repeats.", "note": "This is one small glass. Its step scatters from glass to glass by 0.6 to 1.2 V, depending on the layer, so only the mean of many is a prediction. A state's shares are as the DFT code divides it among the atoms, and another division would give other shares.", "zero_of_the_shifts": "The blank only adds HfO₂ to HfO₂, which should shift nothing, yet its vacuum step lies 0.26 ± 0.05 V from that of the stack with no layer, for an unknown cause. So the zero of these shifts is unsure by about that much, and those from the blank were mostly more negative than the measured ones.", "threshold_shift_of_all_cells_V": {"mean": -0.481, "standard_error": 0.057, "cells": 124, "mean_from_the_stack_with_no_layer": -0.22}, "r2SCAN": {"vacuum_step_hafnia_less_silica_eV": -1.03, "slab_gap_eV": 0.545, "highest_filled_state_shares": {"O": 0.91, "Si": 0.0, "Hf": 0.04, "Ce": 0.05}, "lowest_empty_state_shares": {"O": 0.04, "Si": 0.0, "Hf": 0.0, "Ce": 0.96}, "threshold_shift_V": -0.672, "largest_force_left_eV_per_angstrom": 0.076, "dopants": {"Ce": {"effective_coordination_number": 5.03, "oxygen_bond_angstrom": 2.248, "share_of_its_oxygens_on_Si": 0.46, "share_of_its_oxygens_on_Hf": 0.7}}, "Si_O_Si_bridges": 36, "oxygens_on_one_Si": 26, "O_O_bonds": 0}, "structure_from_the_learned_potentials": {"cell_angstrom": [10.5, 10.5, 29.0], "elements": "O O O O O Si Si Si Si O Si Si O O O O O O O O Si Si O O Si Si O O O O Si O O Si Si O O Si O O Si Si Si Si O Si O O O O O O Si Si O O O Si O O O O O Si O O O O O Si O O Hf O Hf Hf Hf Hf O O O O O O O O O O O Hf O O O O O O O O O O O O O O Hf Hf Hf O O O O O Hf Hf Hf O O O O O Hf Hf Hf Hf Hf Hf O Hf O Hf Hf O O O O O Hf Hf O O Hf O O O O Ce Ce O Ce O Ce O O O O Ce O Ce O O O O Ce O O Ce O O", "tags": "011010011110010011100101011000111100001111111011100001110000000000111001221111211121211221222121121212211212212121211212122122221122111121222112111111111111111111111111", "positions_angstrom": [[1.5, 6.109, 8.37], [9.272, 8.511, 12.188], [4.979, 6.199, 17.237], [9.453, 1.032, 5.043], [9.689, 5.82, 11.702], [4.208, 8.184, 6.048], [9.647, 2.476, 5.838], [6.376, 1.38, 16.696], [8.955, 6.972, 12.587], [3.594, 9.176, 10.204], [8.141, 4.92, 9.193], [3.072, 6.487, 8.236], [7.533, 4.379, 7.739], [7.879, 1.383, 12.757], [8.498, 3.562, 5.424], [2.8, 2.696, 7.362], [2.069, 1.191, 9.591], [0.096, 3.293, 12.069], [5.414, 7.505, 11.382], [9.347, 2.106, 7.401], [7.524, 4.675, 6.153], [9.308, 4.202, 11.721], [7.769, 8.031, 7.481], [0.153, 2.543, 14.755], [6.704, 9.218, 7.511], [0.122, 6.89, 8.707], [7.317, 6.661, 12.552], [3.265, 4.152, 5.278], [8.193, 6.123, 5.768], [9.105, 8.671, 5.242], [0.619, 2.213, 13.213], [4.304, 9.302, 12.819], [9.401, 0.459, 9.516], [5.467, 10.402, 12.567], [9.963, 10.041, 5.554], [0.976, 9.902, 5.035], [5.645, 8.907, 6.326], [2.952, 1.328, 8.226], [5.517, 0.303, 10.973], [1.307, 7.866, 14.88], [6.273, 6.082, 11.365], [3.827, 7.679, 10.912], [0.492, 6.496, 14.739], [5.686, 6.426, 18.81], [9.449, 5.848, 9.083], [2.338, 2.895, 5.805], [4.524, 3.619, 14.048], [3.707, 6.616, 9.692], [6.983, 5.796, 9.947], [3.351, 7.867, 7.401], [0.69, 3.065, 5.673], [9.98, 10.101, 7.176], [4.397, 5.188, 5.916], [4.85, 10.144, 9.655], [5.896, 9.157, 8.919], [2.799, 3.797, 15.976], [5.934, 4.643, 5.713], [2.359, 10.478, 5.65], [3.961, 5.355, 7.484], [3.424, 9.337, 5.228], [2.252, 0.192, 7.282], [2.692, 1.472, 5.055], [4.458, 0.77, 8.49], [8.807, 7.499, 6.374], [10.143, 7.243, 7.238], [4.354, 6.725, 5.301], [0.423, 8.179, 9.648], [8.64, 3.793, 10.265], [5.175, 1.192, 13.486], [9.003, 0.622, 7.958], [7.481, 0.161, 7.528], [2.249, 2.393, 13.209], [3.924, 5.058, 23.536], [5.074, 3.307, 23.961], [8.055, 8.234, 19.711], [5.304, 1.724, 19.823], [4.729, 4.701, 15.917], [5.379, 7.838, 13.778], [10.324, 3.316, 23.965], [9.349, 1.518, 17.862], [6.809, 4.826, 15.416], [1.646, 5.107, 18.199], [2.632, 3.314, 23.912], [6.671, 6.686, 20.354], [5.395, 5.058, 22.147], [6.836, 5.262, 18.408], [6.633, 3.226, 20.386], [5.394, 8.56, 22.145], [10.321, 10.316, 23.96], [8.798, 10.223, 13.246], [7.879, 10.314, 23.911], [7.921, 8.564, 21.953], [5.395, 1.561, 22.142], [9.015, 9.993, 19.489], [2.63, 10.311, 23.908], [9.204, 3.119, 20.044], [1.431, 3.415, 20.395], [2.674, 1.566, 21.953], [8.214, 4.114, 12.885], [2.672, 8.565, 21.948], [2.961, 7.024, 12.089], [5.071, 10.31, 23.958], [5.069, 6.808, 23.96], [0.058, 5.947, 16.218], [5.652, 8.967, 16.766], [1.26, 10.316, 22.435], [2.162, 1.67, 19.69], [7.923, 5.062, 21.956], [10.32, 6.813, 23.961], [1.533, 6.78, 20.171], [7.878, 6.817, 23.911], [0.127, 0.708, 12.621], [6.513, 3.31, 22.435], [8.29, 1.436, 19.648], [1.263, 3.317, 22.437], [6.568, 0.14, 20.334], [9.359, 4.979, 18.071], [7.924, 1.566, 21.954], [7.229, 10.251, 17.083], [7.881, 3.314, 23.912], [2.775, 4.929, 19.832], [3.922, 8.559, 23.534], [9.172, 8.563, 23.539], [8.216, 4.801, 19.85], [6.509, 6.81, 22.436], [9.176, 5.063, 23.54], [2.628, 6.815, 23.904], [3.927, 1.56, 23.536], [1.396, 10.342, 20.278], [2.446, 8.851, 16.136], [6.511, 10.312, 22.435], [0.144, 8.565, 22.149], [5.05, 0.409, 16.378], [5.307, 2.769, 16.336], [2.148, 0.189, 15.671], [8.98, 7.829, 17.764], [9.176, 1.565, 23.54], [0.198, 6.579, 18.419], [0.146, 1.569, 22.149], [2.673, 5.06, 21.951], [1.258, 6.814, 22.432], [3.809, 8.804, 17.768], [9.31, 6.681, 20.014], [0.144, 5.064, 22.147], [4.433, 6.118, 14.37], [2.786, 8.727, 19.61], [3.203, 4.93, 12.908], [6.703, 7.816, 15.402], [7.96, 6.16, 16.424], [7.48, 1.757, 15.559], [3.503, 1.747, 15.013], [3.823, 3.134, 19.568], [5.288, 4.934, 11.861], [9.449, 6.745, 14.144], [1.209, 8.353, 17.806], [6.83, 2.849, 13.828], [9.345, 9.886, 15.069], [9.493, 10.122, 17.112], [1.337, 5.396, 13.921], [3.801, 0.438, 19.498], [4.237, 6.374, 19.62], [6.38, 7.945, 18.413], [0.687, 10.207, 10.364], [6.625, 1.838, 18.292], [6.752, 9.514, 13.144], [0.696, 3.508, 16.715], [1.572, 1.998, 17.843], [4.263, 8.594, 15.278]]}, "structure_after_r2SCAN": {"cell_angstrom": [10.5, 10.5, 29.0], "elements": "O O O O O Si Si Si Si O Si Si O O O O O O O O Si Si O O Si Si O O O O Si O O Si Si O O Si O O Si Si Si Si O Si O O O O O O Si Si O O O Si O O O O O Si O O O O O Si O O Hf O Hf Hf Hf Hf O O O O O O O O O O O Hf O O O O O O O O O O O O O O Hf Hf Hf O O O O O Hf Hf Hf O O O O O Hf Hf Hf Hf Hf Hf O Hf O Hf Hf O O O O O Hf Hf O O Hf O O O O Ce Ce O Ce O Ce O O O O Ce O Ce O O O O Ce O O Ce O O", "tags": "011010011110010011100101011000111100001111111011100001110000000000111001221111211121211221222121121212211212212121211212122122221122111121222112111111111111111111111111", "positions_angstrom": [[1.5, 6.109, 8.37], [9.234, 8.598, 12.038], [4.88, 6.342, 17.072], [9.453, 1.032, 5.043], [9.681, 5.888, 11.617], [4.208, 8.184, 6.048], [9.647, 2.476, 5.838], [6.302, 1.46, 16.567], [8.931, 7.058, 12.463], [3.554, 9.198, 10.138], [8.109, 4.952, 9.179], [3.072, 6.487, 8.236], [7.533, 4.379, 7.739], [7.84, 1.493, 12.645], [8.498, 3.562, 5.424], [2.8, 2.696, 7.362], [2.056, 1.189, 9.59], [0.075, 3.348, 11.974], [5.346, 7.534, 11.364], [9.347, 2.106, 7.401], [7.524, 4.675, 6.153], [9.278, 4.273, 11.706], [7.769, 8.031, 7.481], [0.148, 2.554, 14.64], [6.704, 9.218, 7.511], [0.117, 6.875, 8.698], [7.302, 6.737, 12.443], [3.265, 4.152, 5.278], [8.193, 6.123, 5.768], [9.105, 8.671, 5.242], [0.6, 2.256, 13.097], [4.236, 9.351, 12.706], [9.426, 0.443, 9.515], [5.39, 10.47, 12.509], [9.963, 10.041, 5.554], [0.976, 9.902, 5.035], [5.645, 8.907, 6.326], [2.952, 1.328, 8.226], [5.482, 0.354, 10.92], [1.274, 7.903, 14.757], [6.246, 6.137, 11.29], [3.769, 7.722, 10.881], [0.43, 6.554, 14.617], [5.578, 6.538, 18.659], [9.455, 5.821, 9.051], [2.338, 2.895, 5.805], [4.429, 3.704, 13.939], [3.705, 6.621, 9.69], [6.959, 5.893, 9.867], [3.351, 7.867, 7.401], [0.69, 3.065, 5.673], [9.98, 10.101, 7.176], [4.397, 5.188, 5.916], [4.841, 10.141, 9.625], [5.896, 9.146, 8.92], [2.744, 3.886, 15.895], [5.934, 4.643, 5.713], [2.359, 10.478, 5.65], [3.961, 5.355, 7.484], [3.424, 9.337, 5.228], [2.252, 0.192, 7.282], [2.692, 1.472, 5.055], [4.458, 0.77, 8.49], [8.807, 7.499, 6.374], [10.143, 7.243, 7.238], [4.354, 6.725, 5.301], [0.417, 8.178, 9.632], [8.54, 3.842, 10.292], [5.091, 1.263, 13.413], [9.003, 0.622, 7.958], [7.481, 0.161, 7.528], [2.224, 2.415, 13.074], [3.775, 5.168, 23.383], [4.925, 3.417, 23.808], [7.936, 8.366, 19.593], [5.179, 1.827, 19.682], [4.665, 4.803, 15.795], [5.305, 7.888, 13.695], [10.175, 3.426, 23.812], [9.236, 1.631, 17.752], [6.716, 4.917, 15.287], [1.533, 5.221, 18.056], [2.483, 3.424, 23.759], [6.544, 6.78, 20.197], [5.246, 5.168, 21.994], [6.721, 5.37, 18.241], [6.494, 3.339, 20.227], [5.245, 8.67, 21.992], [10.172, 10.425, 23.807], [8.696, 10.304, 13.102], [7.73, 10.424, 23.758], [7.772, 8.674, 21.8], [5.246, 1.671, 21.989], [8.902, 10.11, 19.379], [2.48, 10.421, 23.755], [9.063, 3.245, 19.911], [1.294, 3.515, 20.226], [2.524, 1.676, 21.8], [8.259, 4.218, 12.932], [2.523, 8.675, 21.795], [2.843, 7.089, 12.018], [4.922, 10.42, 23.804], [4.92, 6.918, 23.807], [-0.04, 6.04, 16.098], [5.564, 9.055, 16.643], [1.111, 10.426, 22.282], [2.046, 1.78, 19.539], [7.774, 5.172, 21.802], [10.171, 6.922, 23.808], [1.415, 6.885, 20.024], [7.728, 6.927, 23.758], [0.109, 0.752, 12.472], [6.364, 3.42, 22.282], [8.165, 1.545, 19.534], [1.114, 3.427, 22.284], [6.435, 0.23, 20.183], [9.248, 5.108, 17.938], [7.775, 1.676, 21.801], [7.145, 10.339, 16.945], [7.732, 3.424, 23.759], [2.65, 5.03, 19.704], [3.773, 8.669, 23.38], [9.023, 8.673, 23.386], [8.081, 4.918, 19.716], [6.36, 6.92, 22.283], [9.026, 5.172, 23.386], [2.479, 6.925, 23.751], [3.778, 1.67, 23.383], [1.266, 10.454, 20.104], [2.375, 8.919, 16.021], [6.362, 10.421, 22.282], [-0.005, 8.675, 21.996], [4.961, 0.501, 16.256], [5.237, 2.85, 16.179], [2.04, 0.238, 15.565], [8.88, 7.941, 17.629], [9.027, 1.675, 23.387], [0.087, 6.704, 18.308], [-0.004, 1.679, 21.996], [2.524, 5.17, 21.798], [1.109, 6.924, 22.279], [3.72, 8.916, 17.644], [9.187, 6.808, 19.887], [-0.006, 5.174, 21.994], [4.337, 6.182, 14.238], [2.664, 8.846, 19.48], [3.136, 4.96, 12.776], [6.628, 7.891, 15.291], [7.902, 6.253, 16.301], [7.419, 1.859, 15.45], [3.421, 1.821, 14.958], [3.696, 3.238, 19.424], [5.307, 4.956, 11.792], [9.404, 6.859, 14.022], [1.127, 8.45, 17.687], [6.747, 2.959, 13.724], [9.257, 9.964, 14.901], [9.406, 10.263, 16.967], [1.25, 5.404, 13.852], [3.678, 0.534, 19.371], [4.126, 6.445, 19.448], [6.27, 8.061, 18.287], [0.696, 10.193, 10.383], [6.512, 1.923, 18.157], [6.683, 9.596, 13.074], [0.624, 3.65, 16.595], [1.485, 2.077, 17.675], [4.182, 8.686, 15.15]]}, "run_times": ["melt and quench of 2 cells with the learned potential PET-MAD, 64 runs (168 atoms): 2,114 to 5,692 s each on 4 vCPUs (AMD EPYC, Intel Xeon).", "r²SCAN relaxation, 128 runs (168 atoms): 595 to 18,327 s each on 16 vCPUs (AMD EPYC, Intel Xeon).", "HSE06 single point, 4 runs (168 atoms): 548 to 1,435 s each on 16 vCPUs (AMD EPYC, Intel Xeon)."]}